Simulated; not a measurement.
{"formula": "Sr2SnS3F2", "space_group": "Pnma", "property": "relaxed structure and ground state", "method": {"name": "r²SCAN+rVV10", "program": "dft", "spin_orbit_shift_from": {"band gap": "r²SCAN+rVV10+SOC", "formation energy": "r²SCAN+rVV10+SOC"}, "in_general": "The crystal is relaxed with density functional theory in a plane-wave PAW code, using r²SCAN+rVV10, with spin. That is r²SCAN, a meta-GGA functional, with the nonlocal rVV10 term for dispersion forces. DFT starts from a learned potential's guess (PET-MAD or PET-OMat) where that lies near the starting structure, and from the starting structure too where the guess goes far. A few collinear magnetic orders are tried wherever a moment survives, and the relaxation keeps the starting symmetry unless such an order lowers it. All this is at 0 K, for perfectly ordered crystals, without zero-point energy, spin–orbit coupling or a Hubbard U."}, "values": {"volume_Å3_per_atom": 20.65, "density_g_per_cm3": 4.3, "formation_energy_eV_per_atom": -2.47, "cohesive_energy_eV_per_atom": 4.76, "band_gap_eV": 2.49, "least_direct_gap_eV": 2.49, "formation_energy_with_spin_orbit_eV_per_atom": -2.469, "band_gap_with_spin_orbit_eV": 2.47, "magnetic_order": "none"}, "structure": {"cell": {"a": 5.929, "b": 18.817, "c": 5.922}, "sites": [["Sr", "8d", 0.2468, 0.0733, -0.0027], ["Sn", "4c", 0.3444, 0.25, 0.5714], ["S", "4c", 0.2545, 0.25, -0.0204], ["S", "8d", 0.2573, 0.6322, -0.013], ["F", "8d", 0.0008, 0.4996, 0.2526]], "relaxed_in": "r²SCAN+rVV10", "starting_structure": "a measured one from the Crystallography Open Database", "before_relaxation": {"space_group": "Pnma", "cell": {"a": 5.936, "b": 18.842, "c": 5.949}, "sites": [["Sr", "8d", 0.247, 0.0736, 0.002], ["Sn", "4c", 0.335, 0.25, 0.553], ["S", "4c", 0.245, 0.25, 0.001], ["S", "8d", 0.246, 0.6338, 0.006], ["F", "8d", 0.027, 0.503, 0.232]]}}, "measured": ["Measured at an unlisted temperature: a = 5.936 Å, b = 18.842 Å and c = 5.949 Å (Inorganic Chemistry 45, 917, 2006; COD 4343867). The relaxed volume is 0.7% smaller. In the measured cell, the relaxed fractional coordinates put every atom within 0.21 Å of its measured place."], "notes_on_the_results": {"notes": ["Relaxed Sr₂SnS₃F₂: space group Pnma, 32 atoms in the primitive cell, 20.65 Å³ per atom, 4.30 g/cm³", "Neighbours: Sr has 4 F (2 at 2.50, 1 at 2.51 and 1 at 2.52 Å) and 5 S at 3.11 to 3.33 Å [1 more S at 3.87 Å]. Sn has 4 S (2 at 2.35, 1 at 2.45 and 1 at 2.48 Å) [SnS₄, with angles of 99, 103, 110 and 141°]. S1 has 2 Sn at 2.45 and 2.48 Å (95° apart) and 2 Sr at 3.33 Å. S2 has 1 Sn at 2.35 Å and 4 Sr at 3.11 to 3.22 Å. F has 4 Sr (2 at 2.50, 1 at 2.51 and 1 at 2.52 Å). The shortest Sn–Sn distance is 3.64 Å.", "DFT ends in this structure both from the starting structure and from a learned potential's guess.", "Formation energy: −2.470 eV per atom, from fcc Sr (space group Fm-3m, ferromagnetic in r²SCAN+rVV10, unlike the real metal; the moments lower it by about 8 meV per atom), grey Sn (space group Fd-3m), orthorhombic S₈ (space group Fddd) and F₂ molecules.", "Magnetism: no moments survive from a start with parallel spins.", "Band gap (r²SCAN+rVV10): 2.49 eV, direct, at Γ.", "Band gap in r²SCAN+rVV10, with spin–orbit coupling: 2.47 eV, against 2.49 eV without it. With it the gap is direct, or nearly so.", "In r²SCAN+rVV10 the coupling raises the formation energy by 0.001 eV per atom, to −2.469."]}, "run_times": {"this_calculation": ["The learned potential PET-MAD, first guess at the structure, which DFT may not use (32 atoms): 13 s on 4 vCPUs (Intel Xeon).", "r²SCAN+rVV10 single point, 3 runs (32 atoms): from 12 s to 27 s (both of those: 16 k-points, spin-polarised) on 16 vCPUs, summing to 53 s.", "r²SCAN+rVV10 single point (32 atoms, 12 k-points): 15 s on 4 vCPUs (AMD EPYC).", "r²SCAN+rVV10 relaxation, 2 runs (32 atoms): 13 s (16 k-points, 6 steps) and 15 s (12 k-points, 5 steps) on 16 vCPUs (AMD EPYC).", "r²SCAN+rVV10 single point with band energies, 2 runs (32 atoms, 16 k-points): 7 s (bands at 4 k-points) and 22 s (bands at 48 k-points) on 16 vCPUs (AMD EPYC).", "r²SCAN+rVV10+SOC single point with band energies (32 atoms, 12 k-points, bands at 11 k-points): 21 s on 16 vCPUs (AMD EPYC).", "Together these used 37 vCPU-minutes."]}}